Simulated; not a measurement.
{"material": "amorphous SiO₂/largely crystalline HfO₂ with an oxide layer of 50% Ce and 50% W", "family": "dipole layers between amorphous silica and largely crystalline hafnia", "design": {"dopant": "Ce", "codopant": "W", "share": 50}, "added_cations_1e14_per_cm2": {"Ce": 3.63, "W": 3.63}, "method": "Learned potentials made this structure. NEP89 quenched the two films, and PET-MAD relaxed them, and then, with every mass set to 25 u, melted the middle of the stack at 5000 K, held it at 3200 K for 4.5 ps, cooled it to 1400 K in 9 ps and then to 100 K, and relaxed it. r²SCAN at 500 eV (PAW, Γ point, dipole correction) then relaxed it for up to 12 steps, towards 0.12 eV/Å. Atoms tagged 0 stayed where the potentials put them, and those tagged 2 moved as one body. The undoped stacks' and crystalline oxides' values were calculated beforehand in the DFT code, with the same PAW files. A threshold shift is the vacuum step of a blank, which is the same stack with a layer of HfO₂, less this stack's.", "check_against_measurements": "This method missed its check: for six elements, differences between mean shifts were 0.32 V off, where 0.25 was allowed and predicting no change gives 0.44. That supports a large change's direction, and not its size. The other quantities are unchecked. No measured shift was compared for Ce. No measured shift was compared for W.", "limits": "There is no silicon channel, gate metal or fixed charge, and the layer was put at the interface by hand. The potentials have no explicit long-range electrostatics. PET-MAD's energies favour large dipoles more than r²SCAN's do, so it probably exaggerates differences between layers. The slab's free faces can set its gap. The melt's height is fixed by an assumed volume for each oxide, which the added thickness mostly repeats.", "note": "This is one small glass. Its step scatters from glass to glass by 0.6 to 1.2 V, depending on the layer, so only the mean of many is a prediction. A state's shares are as the DFT code divides it among the atoms, and another division would give other shares.", "zero_of_the_shifts": "The blank only adds HfO₂ to HfO₂, which should shift nothing, yet its vacuum step lies 0.26 ± 0.05 V from that of the stack with no layer, for an unknown cause. So the zero of these shifts is unsure by about that much, and those from the blank were mostly more negative than the measured ones.", "threshold_shift_of_all_cells_V": {"mean": -0.465, "standard_error": 0.059, "cells": 124, "mean_from_the_stack_with_no_layer": -0.196}, "r2SCAN": {"vacuum_step_hafnia_less_silica_eV": -0.937, "slab_gap_eV": 1.449, "highest_filled_state_shares": {"Si": 0.0, "O": 0.95, "Hf": 0.05, "Ce": 0.0, "W": 0.0}, "lowest_empty_state_shares": {"Si": 0.0, "O": 0.04, "Hf": 0.0, "Ce": 0.95, "W": 0.0}, "threshold_shift_V": -0.842, "largest_force_left_eV_per_angstrom": 0.111, "dopants": {"Ce": {"effective_coordination_number": 5.51, "oxygen_bond_angstrom": 2.272, "share_of_its_oxygens_on_Si": 0.23, "share_of_its_oxygens_on_Hf": 0.41}, "W": {"effective_coordination_number": 5.06, "oxygen_bond_angstrom": 1.873, "share_of_its_oxygens_on_Si": 0.13, "share_of_its_oxygens_on_Hf": 0.52}}, "Si_O_Si_bridges": 45, "oxygens_on_one_Si": 6, "O_O_bonds": 0}, "structure_from_the_learned_potentials": {"cell_angstrom": [10.5, 10.5, 30.0], "elements": "Si O O Si O O O O O O O O O O Si O O O O Si O Si O Si O O O Si O O Si O Si Si O O O O O Si O O Si Si Si Si Si O O O O O O Si Si O O O Si Si Si Si O O O O O O Si Si O O O O O Hf O O Hf Hf O O O Hf Hf O Hf O Hf O O Hf O O O O O O O O O O Hf Hf O Hf O Hf Hf Hf O O Hf O O O O O O O O Hf O O O O O O Hf O O Hf O Hf Hf O Hf O Hf Hf Hf O O O Ce O O Ce O O O O W W W O Ce O O O O O O O W O O O O O O Ce", "tags": "0110000011001011011111110101001001100110111010111110011011000011000001101222211212122212221112222212212111211111211122111211212112221111222121221111111111111111111111111111", "positions_angstrom": [[5.218, 5.362, 8.05], [4.3, 5.818, 11.732], [8.176, 3.625, 9.259], [4.324, 3.213, 6.161], [1.137, 1.319, 5.976], [6.629, 0.207, 6.179], [0.399, 10.289, 8.131], [4.559, 6.758, 7.491], [2.591, 4.945, 9.817], [3.341, 1.415, 12.451], [2.836, 3.386, 5.519], [2.194, 7.564, 6.707], [0.784, 8.446, 10.152], [7.838, 1.337, 8.296], [1.779, 3.58, 9.306], [9.112, 5.76, 10.334], [4.456, 1.588, 6.29], [8.827, 9.104, 9.568], [8.622, 5.969, 13.126], [9.706, 2.02, 12.116], [5.53, 5.365, 9.584], [4.729, 9.543, 9.405], [4.353, 10.079, 10.891], [7.228, 0.778, 12.201], [0.028, 6.51, 5.558], [6.288, 1.019, 13.471], [10.154, 7.907, 7.712], [1.166, 8.19, 11.712], [5.563, 3.87, 5.285], [4.366, 4.037, 7.583], [3.29, 2.728, 11.52], [4.326, 9.26, 6.338], [7.028, 4.199, 5.986], [9.38, 4.694, 9.141], [6.868, 4.917, 11.687], [3.38, 8.829, 8.703], [7.637, 2.713, 6.195], [6.079, 8.628, 9.499], [9.103, 2.901, 15.228], [1.472, 2.885, 6.255], [7.31, 1.74, 20.938], [7.499, 7.428, 11.257], [8.087, 5.997, 11.58], [0.607, 7.782, 6.388], [2.762, 5.451, 11.386], [0.201, 0.11, 6.509], [7.452, 8.769, 10.395], [4.764, 3.313, 11.178], [7.115, 9.83, 11.542], [3.843, 7.107, 20.521], [2.134, 9.444, 12.074], [1.792, 2.91, 7.847], [9.182, 0.542, 6.198], [5.402, 4.811, 11.08], [8.149, 2.071, 9.712], [9.522, 5.233, 7.608], [7.056, 1.776, 10.881], [2.418, 2.389, 10.208], [10.381, 8.952, 8.944], [7.81, 1.194, 6.694], [5.103, 0.162, 6.731], [3.623, 8.076, 7.277], [0.259, 3.991, 9.58], [9.571, 1.755, 10.489], [5.194, 0.178, 8.339], [0.514, 9.245, 5.674], [6.644, 5.122, 7.282], [0.252, 3.848, 5.782], [9.777, 5.136, 6.021], [3.488, 10.292, 12.247], [2.504, 4.027, 12.24], [8.309, 4.967, 5.299], [5.002, 1.88, 16.279], [5.512, 8.376, 22.891], [5.513, 5.657, 22.706], [2.015, 6.911, 24.288], [2.014, 5.658, 22.706], [1.877, 6.71, 11.762], [9.077, 5.739, 20.625], [5.51, 1.656, 24.28], [7.194, 3.335, 17.434], [3.76, 0.363, 24.644], [8.532, 9.813, 18.755], [7.261, 9.493, 23.176], [0.262, 4.248, 23.194], [2.01, 3.131, 22.898], [2.585, 5.102, 17.055], [7.259, 2.803, 24.714], [9.009, 1.656, 24.282], [9.012, 3.134, 22.901], [8.748, 0.911, 12.805], [5.263, 5.792, 20.599], [1.123, 3.403, 16.696], [7.261, 8.057, 24.71], [2.006, 0.407, 22.693], [9.016, 5.662, 22.712], [9.009, 0.409, 22.693], [2.014, 8.378, 22.89], [8.395, 4.898, 18.844], [0.26, 2.802, 24.715], [5.51, 0.405, 22.692], [7.369, 9.664, 21.027], [3.762, 4.246, 23.186], [7.235, 8.232, 19.344], [6.252, 1.68, 18.903], [0.783, 7.467, 18.335], [3.764, 8.059, 24.709], [1.926, 3.969, 20.2], [4.791, 2.833, 17.979], [3.866, 8.292, 18.953], [5.837, 4.268, 19.225], [3.761, 4.371, 21.059], [5.513, 6.909, 24.289], [7.217, 6.774, 20.741], [3.043, 3.697, 18.44], [1.363, 2.091, 20.162], [7.259, 0.361, 24.649], [3.765, 5.614, 24.661], [5.616, 6.831, 18.723], [3.807, 9.802, 21.061], [3.902, 1.365, 19.576], [3.763, 9.494, 23.172], [7.512, 4.213, 21.046], [5.588, 9.418, 19.174], [7.263, 5.614, 24.666], [1.982, 9.119, 19.134], [9.013, 8.38, 22.898], [0.13, 4.49, 21.102], [8.928, 0.4, 20.467], [5.512, 3.13, 22.895], [0.27, 5.615, 24.67], [2.009, 1.656, 24.281], [1.085, 5.265, 18.816], [5.475, 0.471, 20.485], [6.654, 5.477, 17.456], [6.773, 9.954, 16.46], [0.264, 9.496, 23.174], [0.257, 0.361, 24.65], [9.015, 6.913, 24.295], [2.089, 0.29, 20.467], [7.262, 4.248, 23.192], [0.191, 10.089, 20.974], [3.76, 2.803, 24.71], [0.267, 8.059, 24.708], [10.261, 7.192, 14.764], [8.993, 3.457, 12.536], [1.8, 8.513, 15.052], [9.826, 4.221, 17.091], [2.829, 6.995, 17.788], [2.2, 0.839, 15.348], [9.046, 0.508, 16.265], [9.081, 2.256, 19.218], [8.455, 4.277, 14.163], [2.999, 9.776, 15.295], [8.497, 9.384, 16.674], [10.277, 8.57, 17.041], [6.916, 1.536, 15.517], [2.733, 4.592, 15.112], [6.805, 3.691, 14.321], [10.444, 4.864, 14.544], [8.18, 5.38, 15.852], [7.711, 7.509, 17.54], [4.043, 9.783, 13.719], [0.6, 6.171, 16.64], [7.467, 3.046, 19.528], [3.801, 9.409, 16.824], [8.598, 8.5, 15.074], [0.001, 8.087, 12.792], [0.654, 2.035, 12.768], [4.834, 4.824, 16.914], [9.798, 7.328, 19.715], [1.484, 3.13, 14.477]]}, "structure_after_r2SCAN": {"cell_angstrom": [10.5, 10.5, 30.0], "elements": "Si O O Si O O O O O O O O O O Si O O O O Si O Si O Si O O O Si O O Si O Si Si O O O O O Si O O Si Si Si Si Si O O O O O O Si Si O O O Si Si Si Si O O O O O O Si Si O O O O O Hf O O Hf Hf O O O Hf Hf O Hf O Hf O O Hf O O O O O O O O O O Hf Hf O Hf O Hf Hf Hf O O Hf O O O O O O O O Hf O O O O O O Hf O O Hf O Hf Hf O Hf O Hf Hf Hf O O O Ce O O Ce O O O O W W W O Ce O O O O O O O W O O O O O O Ce", "tags": "0110000011001011011111110101001001100110111010111110011011000011000001101222211212122212221112222212212111211111211122111211212112221111222121221111111111111111111111111111", "positions_angstrom": [[5.218, 5.362, 8.05], [4.347, 5.808, 11.738], [8.224, 3.632, 9.261], [4.324, 3.213, 6.161], [1.137, 1.319, 5.976], [6.629, 0.207, 6.179], [0.399, 10.289, 8.131], [4.559, 6.758, 7.491], [2.636, 4.966, 9.784], [3.394, 1.433, 12.422], [2.836, 3.386, 5.519], [2.194, 7.564, 6.707], [0.842, 8.424, 10.091], [7.838, 1.337, 8.296], [1.816, 3.595, 9.293], [9.142, 5.813, 10.274], [4.456, 1.588, 6.29], [8.845, 9.1, 9.574], [8.751, 5.949, 13.028], [9.774, 1.95, 12.021], [5.548, 5.377, 9.579], [4.744, 9.53, 9.38], [4.397, 10.107, 10.848], [7.251, 0.79, 12.139], [0.028, 6.51, 5.558], [6.3, 1.048, 13.39], [10.154, 7.907, 7.712], [1.228, 8.213, 11.648], [5.563, 3.87, 5.285], [4.366, 4.037, 7.583], [3.35, 2.732, 11.47], [4.326, 9.26, 6.338], [7.028, 4.199, 5.986], [9.422, 4.699, 9.135], [6.93, 4.927, 11.652], [3.38, 8.829, 8.703], [7.637, 2.713, 6.195], [6.089, 8.607, 9.46], [9.182, 2.851, 15.083], [1.472, 2.885, 6.255], [7.409, 1.691, 20.672], [7.5, 7.44, 11.248], [8.131, 6.024, 11.524], [0.607, 7.782, 6.388], [2.811, 5.461, 11.356], [0.201, 0.11, 6.509], [7.453, 8.77, 10.365], [4.826, 3.318, 11.163], [7.102, 9.848, 11.484], [3.97, 7.057, 20.33], [2.18, 9.476, 12.011], [1.792, 2.91, 7.847], [9.182, 0.542, 6.198], [5.452, 4.817, 11.071], [8.184, 2.075, 9.684], [9.522, 5.233, 7.608], [7.092, 1.809, 10.852], [2.489, 2.395, 10.157], [10.381, 8.952, 8.944], [7.81, 1.194, 6.694], [5.103, 0.162, 6.731], [3.623, 8.076, 7.277], [0.302, 4.01, 9.602], [9.612, 1.685, 10.403], [5.194, 0.178, 8.339], [0.514, 9.245, 5.674], [6.644, 5.122, 7.282], [0.252, 3.848, 5.782], [9.777, 5.136, 6.021], [3.54, 10.311, 12.194], [2.531, 4.02, 12.171], [8.309, 4.967, 5.299], [5.014, 1.852, 16.088], [5.62, 8.32, 22.619], [5.621, 5.601, 22.435], [2.123, 6.856, 24.016], [2.122, 5.602, 22.435], [1.945, 6.734, 11.744], [9.173, 5.691, 20.373], [5.618, 1.6, 24.008], [7.291, 3.294, 17.179], [3.868, 0.307, 24.373], [8.632, 9.772, 18.493], [7.369, 9.438, 22.905], [0.37, 4.193, 22.922], [2.117, 3.075, 22.626], [2.71, 5.072, 16.846], [7.366, 2.747, 24.442], [9.117, 1.6, 24.011], [9.12, 3.078, 22.63], [8.775, 0.892, 12.738], [5.373, 5.73, 20.354], [1.244, 3.337, 16.535], [7.369, 8.002, 24.438], [2.113, 0.352, 22.421], [9.124, 5.606, 22.441], [9.116, 0.353, 22.422], [2.122, 8.322, 22.618], [8.481, 4.848, 18.588], [0.367, 2.747, 24.444], [5.618, 0.349, 22.421], [7.483, 9.623, 20.757], [3.87, 4.19, 22.915], [7.352, 8.172, 19.109], [6.375, 1.61, 18.62], [0.892, 7.432, 18.116], [3.871, 8.004, 24.437], [2.022, 3.931, 19.995], [4.828, 2.749, 17.81], [3.978, 8.246, 18.773], [5.936, 4.199, 18.973], [3.879, 4.311, 20.798], [5.62, 6.854, 24.017], [7.329, 6.718, 20.5], [3.124, 3.681, 18.25], [1.473, 2.049, 19.913], [7.366, 0.306, 24.378], [3.873, 5.559, 24.39], [5.723, 6.779, 18.5], [3.91, 9.752, 20.769], [4.017, 1.317, 19.298], [3.871, 9.438, 22.901], [7.621, 4.158, 20.781], [5.708, 9.357, 18.928], [7.371, 5.559, 24.395], [2.066, 9.057, 18.893], [9.121, 8.325, 22.627], [0.208, 4.42, 20.836], [9.04, 0.362, 20.2], [5.62, 3.074, 22.623], [0.378, 5.56, 24.398], [2.116, 1.6, 24.009], [1.178, 5.245, 18.606], [5.598, 0.41, 20.219], [6.717, 5.437, 17.208], [6.855, 9.94, 16.252], [0.372, 9.44, 22.903], [0.365, 0.305, 24.378], [9.123, 6.857, 24.023], [2.178, 0.243, 20.207], [7.369, 4.192, 22.92], [0.292, 10.04, 20.697], [3.868, 2.748, 24.438], [0.375, 8.003, 24.437], [10.352, 7.152, 14.62], [9.12, 3.425, 12.388], [1.936, 8.386, 14.915], [9.952, 4.188, 16.912], [2.943, 6.942, 17.602], [2.198, 0.724, 15.248], [9.172, 0.437, 16.019], [9.19, 2.221, 18.936], [8.561, 4.227, 14.013], [3.074, 9.705, 15.177], [8.574, 9.332, 16.44], [10.348, 8.479, 16.786], [6.986, 1.527, 15.411], [2.831, 4.53, 14.901], [6.902, 3.668, 14.178], [10.541, 4.767, 14.412], [8.316, 5.356, 15.672], [7.786, 7.486, 17.278], [4.135, 9.761, 13.627], [0.746, 6.11, 16.432], [7.569, 2.992, 19.261], [3.925, 9.356, 16.676], [8.649, 8.445, 14.84], [0.038, 8.128, 12.694], [0.73, 1.914, 12.648], [4.905, 4.798, 16.698], [9.869, 7.282, 19.446], [1.592, 3.033, 14.337]]}, "run_times": ["melt and quench of 2 cells with the learned potential PET-MAD, 64 runs (172 atoms): 3,196 to 5,453 s each on 4 vCPUs (AMD EPYC).", "r²SCAN relaxation, 128 runs (172 atoms): 432 to 8,788 s each on 16 vCPUs (AMD EPYC, Intel Xeon).", "HSE06 single point, 4 runs (172 atoms): 599 to 1,943 s each on 16 vCPUs (AMD EPYC, Intel Xeon)."]}